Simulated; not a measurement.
{"formula": "SbAs", "space_group": "R3m", "property": "relaxed structure and ground state", "method": {"name": "rev-vdW-DF2", "program": "VASP 6.6.1", "in_general": "The crystal is relaxed with density functional theory in VASP, a plane-wave PAW code, using rev-vdW-DF2, a nonlocal van der Waals functional, with spin. DFT starts from a learned potential's guess (PET-MAD or PET-OMat) where that lies near the starting structure, and from the starting structure too where the guess goes far. A few collinear magnetic orders are tried wherever a moment survives, and the relaxation keeps the starting symmetry unless such an order lowers it. All this is at 0 K, for perfectly ordered crystals, without zero-point energy, spin–orbit coupling or a Hubbard U. VASP gives the energies, forces and stresses, and our own optimiser moves the atoms and the cell, with the stress corrected for the finite cutoff.", "caveats": ["SbAs is usually described with Sb and As sharing the one site of arsenic's structure. This is an ordered model of it, in R3m."]}, "structure": {"cell": {"a": 4.09, "c": 10.906}, "sites": [["Sb", "3a", 0, 0, 0.232], ["As", "3a", 0, 0, 0.7695]], "relaxed_in": "rev-vdW-DF2", "starting_structure": "a guess, made by ordering Sb and As on the sites of arsenic's structure, in the cell of an entry of the Crystallography Open Database", "before_relaxation": {"space_group": "R3m", "cell": {"a": 4.025, "c": 10.837}, "sites": [["Sb", "3a", 0, 0, 0.232], ["As", "3a", 0, 0, 0.768]]}}, "values": {"volume_Å3_per_atom": 26.33, "density_g_per_cm3": 6.2, "formation_energy_eV_per_atom": -0.011, "band_gap_eV": 0.0, "magnetic_order": "none"}, "notes_on_the_results": {"notes": ["Relaxed SbAs: space group R3m, 2 atoms in the primitive cell, 26.33 Å³ per atom, 6.20 g/cm³", "Neighbours: Sb has 6 As (3 at 2.75 and 3 at 3.25 Å). As has 6 Sb (3 at 2.75 and 3 at 3.25 Å).", "The strongest bonds, judged by their lengths, form layers, but the longer bonds between those, of which the shortest is Sb–As at 3.25 Å, add up to enough for the network to count as three-dimensional. They wouldn't if all were about 0.1 Å longer, so calling it three-dimensional says little about how firmly the layers hold.", "Formation energy: −0.011 eV per atom, from rhombohedral Sb (space group R-3m) and grey As (space group R-3m).", "Magnetism: no moments survive from a start with parallel spins.", "Band gap (rev-vdW-DF2): none, as the valence and conduction bands overlap, by at least 0.42 eV. The density of states at the Fermi level, averaged over about 0.1 eV, is 0.11 per eV per atom."]}, "run_times": {"this_calculation": ["The learned potential PET-MAD, first guess at the structure, which DFT may not use (2 atoms): 29 s on 4 vCPUs (AMD EPYC).", "VASP, rev-vdW-DF2 single point (2 atoms, 108 k-points, spin-polarised, light settings): 21 s on 16 vCPUs (Intel Xeon).", "The learned potential PET-OMat, finite-difference Hessian to precondition DFT's relaxation, 3 runs (2 atoms): 7 to 8 s each on 4 vCPUs (Intel Xeon), summing to 23 s.", "VASP, rev-vdW-DF2 relaxation, 3 runs (2 atoms): from 88 s (6×6×6 k-mesh, 5 steps) to 2.6 min (13×13×13 k-mesh, 3 steps) on 16 vCPUs, summing to 5.7 min.", "VASP, rev-vdW-DF2 single point with band energies (2 atoms, 1,024 k-points, bands at 1,105 k-points): 83 s on 16 vCPUs (Intel Xeon).", "Together these used 2.0 vCPU-hours."]}}